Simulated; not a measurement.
{"formula": "K2Zn(CN)4", "space_group": "Fd-3m", "property": "relaxed structure and ground state", "method": {"name": "vdW-DF2", "program": "VASP 6.6.1", "in_general": "The crystal is relaxed with density functional theory in VASP, a plane-wave PAW code, using vdW-DF2, a nonlocal van der Waals functional, with spin. DFT starts from a learned potential's guess (PET-MAD or PET-OMat) where that lies near the starting structure, and from the starting structure too where the guess goes far. A few collinear magnetic orders are tried wherever a moment survives, and the relaxation keeps the starting symmetry unless such an order lowers it. All this is at 0 K, for perfectly ordered crystals, without zero-point energy, spin–orbit coupling or a Hubbard U. VASP gives the energies, forces and stresses, and our own optimiser moves the atoms and the cell, with the stress corrected for the finite cutoff."}, "structure": {"origin_choice": 2, "cell": {"a": 12.636}, "sites": [["K", "16c", 0, 0, 0], ["Zn", "8b", 0.375, 0.375, 0.375], ["C", "32e", 0.2815, 0.2815, 0.2815], ["N", "32e", 0.2281, 0.2281, 0.2281]], "relaxed_in": "vdW-DF2", "starting_structure": "a calculated one from the Materials Project", "before_relaxation": {"space_group": "Fd-3m", "origin_choice": 2, "cell": {"a": 12.698}, "sites": [["K", "16c", 0, 0, 0], ["Zn", "8b", 0.375, 0.375, 0.375], ["C", "32e", 0.2835, 0.2835, 0.2835], ["N", "32e", 0.2301, 0.2301, 0.2301]]}}, "values": {"volume_Å3_per_atom": 22.92, "density_g_per_cm3": 1.63, "formation_energy_eV_per_atom": -0.345, "band_gap_eV": 6.03, "least_direct_gap_eV": 6.11, "magnetic_order": "none"}, "notes_on_the_results": {"notes": ["Relaxed K₂Zn(CN)₄: space group Fd-3m, 22 atoms in the primitive cell, 22.92 Å³ per atom, 1.63 g/cm³", "Neighbours: K has 6 N at 2.91 Å [KN₆ octahedron, angles 79 to 101°]. Zn has 4 C at 2.05 Å [ZnC₄ tetrahedron]. C has 1 N at 1.17 Å and 1 Zn at 2.05 Å (N–C–Zn 180°). N has 1 C at 1.17 Å and 3 K at 2.91 Å.", "Formation energy: −0.345 eV per atom, from bcc K (space group Im-3m), hcp Zn (space group P6_3/mmc), graphite (space group P6_3/mmc) and N₂ molecules.", "Magnetism: no moments survive from a start with parallel spins.", "Band gap (vdW-DF2): 6.03 eV, indirect, from X to Γ. The least direct gap is 6.11 eV, at X."]}, "run_times": {"this_calculation": ["The learned potential PET-MAD, first guess at the structure, which DFT may not use (22 atoms): 9 s on 4 vCPUs (AMD EPYC).", "VASP, vdW-DF2 single point, 2 runs (22 atoms): 61 s (4×4×4 k-mesh) and 65 s (2×2×2 k-mesh, spin-polarised, light settings) on 32 vCPUs (AMD EPYC).", "The learned potential PET-OMat, finite-difference Hessian to precondition DFT's relaxation (22 atoms): 12 s on 4 vCPUs (AMD EPYC).", "VASP, vdW-DF2 relaxation (22 atoms, 2×2×2 k-mesh, 7 steps): 3.6 min on 32 vCPUs (AMD EPYC).", "VASP, vdW-DF2 single point with band energies (22 atoms, 3×3×3 k-mesh, bands at 51 k-points): 4.5 min on 32 vCPUs (AMD EPYC).", "Together these used 5.5 vCPU-hours."]}}